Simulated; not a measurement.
{"formula": "Cr3Ir", "space_group": "Pm-3n", "property": "electron–phonon coupling and superconductivity", "method": {"name": "An attempt at harmonic phonons and their coupling to the electrons by linear response in r²SCAN, without spin–orbit coupling, and then at the isotropic Eliashberg equations, with an assumed μ* of 0.13, the conventional value (arXiv:cond-mat/9604124), which we take at the phonons' root mean square energy", "program": "dft", "known_error": "In our tests, several metals that have been made had an imaginary phonon in PBEsol, and of the 48 that didn't, three had one in r²SCAN."}, "notes": ["In our test, V and two compounds of Ni got three to five times their measured transitions, and other crystals that are rich in V, Cr or Ni may too.", "The remaining notes are on the crystal's structure and ground state.", "A real form can lie above another if it is made at high pressure or temperature. DFT can also misrank two forms, as r²SCAN puts rutile above anatase, and hcp Co above bcc.", "r²SCAN puts the magnetic metals Cr, Fe and Co too low in energy beside many of their compounds, so one that has been made can seem unstable, most of all where that element is among its competing phases.", "r²SCAN can give a metal moments that are too large, or that the real one lacks, and can choose the wrong order."], "caution": "The crystal's structure or ground state is in some doubt; see the notes after the results.", "structure": {"cell": {"a": 4.716}, "sites": [["Cr", "6c", 0.25, 0, 0.5], ["Ir", "2a", 0, 0, 0]], "relaxed_in": "r²SCAN", "starting_structure": "a measured one from the Crystallography Open Database"}, "values": {"electron_phonon_coupling_lambda": null, "superconducting_temperature_K": null}, "ground_state": {"method": "r²SCAN", "program": "dft", "energy_above_hull_meV_per_atom": 89, "magnetic_order": "antiferromagnetic"}, "notes_on_the_results": {"notes": ["No value is given. The ground state has moments, which a run in PBEsol didn't keep, and this calculation is of the crystal without them.", "In r²SCAN it has an imaginary harmonic phonon, of 4.6i meV at q = (0.5, 0, 0) in the reciprocal axes of the cell that is given. The crystal may distort, or be held by its atoms' own motion, or the functional may be wrong. A mode this small can also come from too few k-points. Over the two modes of that frequency, Cr has 84% of the atoms' mean square displacement and Ir 16%. Of the mean square motion between Cr and its nearest neighbours (Cr), nearly all is across the bonds. There were 2 runs, in which the phonons' mesh, the k-points and the Fermi surface's mesh stood for supercells of the following widths. At 14, 28 and 83 Å, some phonons came out imaginary between the calculated wavevectors, and λ was 1.79. At 16, 32 and 96 Å, a calculated phonon was imaginary, at 4.6i meV. The last run that gave numbers is the one at 14, 28 and 83 Å. The run's numbers follow all the same. They may be far off.", "The DFT code relaxed the crystal again in r²SCAN, where its volume is 6.5% smaller. Linear response gave its harmonic phonons and their coupling to the electrons, on a mesh that stands for a supercell 14 Å wide. The electrons' smearing of 0.4 eV, with which the phonons were calculated, can hide a weak charge-density wave. For the sums over the Fermi surface, the phonons and their coupling were interpolated onto a much denser mesh.", "Coupling: λ = 1.79, with 1.27 states per eV per atom at r²SCAN's Fermi level. The phonons that couple have a logarithmic mean of 11.4 meV and a root mean square of 16.9 meV, so λ⟨ω²⟩ = 510 meV². That product goes inversely as the mass of the atoms that move, so it weighs light atoms most, and compares the strength of scattering only between crystals of like masses. The highest phonon is 37.5 meV.", "Phonons under 11.2 meV give half of λ. By wavevector, the 35% of the zone that couples most strongly gives half. The three lowest of the 24 branches give 48%. By the atoms that move, Cr gives 1.03 and Ir gives 0.75.", "Transition: the isotropic Eliashberg equations give 18.7 K with an assumed repulsion of μ* = 0.13 at the phonons' root mean square energy, 21.1 K with 0.10 and 16.4 K with 0.16. McMillan's formula gives 16.3 K, and Allen and Dynes's 18.9 K.", "The anisotropic equations, which let the gap vary over the Fermi surface as it can in a clean crystal, and follow the density of states away from the Fermi level, give 19.9 K. At a quarter of that temperature, the middle 90% of the states at the Fermi level have gaps of 3.41 to 4.59 meV, a spread of 30% of their mean.", "The coupling makes the electrons 1 + λ = 2.79 times as heavy, and with that their heat capacity over the temperature is γ = 33.43 mJ/(mol K²) per formula unit. The bands alone give a plasma energy of E = 4.1 eV and a Fermi speed of v = 0.25 × 10⁶ m/s, in the mean over directions. Without defects, the London penetration depth is then ħc√(1 + λ)/E = 80 nm. Mitrović's fit gives a superconducting gap of Δ = 3.73 meV for the isotropic transition, and so a coherence length of ħv/(πΔ(1 + λ)) = 5.05 nm.", "With an eighth of the points on the mesh for the Fermi surface, λ comes out 3% lower, and the transition within 0.1 K. The full mesh's density of states is within 3% of the converged one. These numbers are from the run at 14, 28 and 83 Å. The phonons were calculated directly at none of the wavevectors that would double the primitive cell, so an instability there could be missed. The usual correction of the interpolated phonons, from a finer mesh of k-points, couldn't be had, so they are interpolated plainly, which can put λ a fifth or more off.", "Its λ is over 1.3, and one so large is often overstated. In our test, three compounds with one got about two to four times the λ that measurements give. Spin fluctuations are left out, and if they are strong here they would lower the transition, or remove it. Spin–orbit coupling is left out, which may matter with Ir.", "The remaining notes are on the crystal's structure and ground state.", "Another structure of this formula, one built by analogy with a form of Mn₃Ir, in space group Cmcm, lies 7 meV per atom below the crystal.", "In its magnetic order, a distortion strains the crystal by up to 1.2%, which is averaged out in the structure that is given."]}, "run_times": {"this_property": ["r²SCAN single point, 2 runs (8 atoms): 4 s (5×5×5 k-mesh) and 7 s (11×11×11 k-mesh) on 4 vCPUs (AMD EPYC).", "r²SCAN relaxation (8 atoms, 500 k-points, 5 steps): 11 s on 4 vCPUs (AMD EPYC).", "r²SCAN DFPT electron–phonon coupling with its ground state, Boltzmann resistivity and Eliashberg equations (8 atoms, 6×6×6 k-mesh, 3×3×3 q-mesh, 18×18×18 fine k- and q-mesh): 6.5 min on 16 vCPUs (AMD EPYC).", "r²SCAN DFPT electron–phonon coupling with its ground state, Boltzmann resistivity and Eliashberg equations, stopped early after an imaginary phonon (8 atoms, 256 k-points, 32-point q-mesh): 67 s on 60 vCPUs (Intel Xeon).", "Together these used 2.9 vCPU-hours."]}}